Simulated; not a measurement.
{"formula": "Ce2CoGe", "space_group": "P2_1/m", "property": "electric field gradients and quadrupole couplings", "method": {"name": "r²SCAN", "program": "dft", "known_error": "In our tests on 74 crystals, none a known magnet or with a U, 83 quadrupole couplings lay typically 10% from the measured ones, but small ones can be far off, and in four salts with nearly degenerate d orbitals Fe's Mössbauer splittings were mostly 1.6 to 3 times too large."}, "notes": ["The gradients are for atoms at rest. Vzz is the tensor's principal value of largest size. A coupling is the size of eQVzz/h, for the isotope's tabulated quadrupole moment Q (Stone, IAEA, INDC(NDS)-0833, 2021). A site's number counts its element's sites in the structure's order.", "Spin–orbit coupling is left out, which can move the gradients at and beside Ce. In our tests it moved some heavy elements' by next to nothing, and Bi's in Bi₂Se₃ by over half.", "The gradients are those of the magnetic state, whose order, uneven filling of the orbitals or slight distortion can give a site a gradient or an asymmetry that the structure's symmetry forbids. Where it makes a site's atoms differ, the largest is given. An NQR line leaves out the hyperfine field of that order, which would split it.", "The remaining notes are on the crystal's structure and ground state.", "r²SCAN leaves the 4f electron of trivalent Ce at the Fermi level, which can make an insulator a metal. A partly filled 4f shell has several states in r²SCAN, and a calculation can end in one that is up to 0.1 eV per atom above the lowest. r²SCAN puts the magnetic metals Cr, Fe and Co too low in energy beside many of their compounds, so one that has been made can seem unstable, most of all where that element is among its competing phases.", "r²SCAN can give a metal moments that are too large, or that the real one lacks, and can choose the wrong order."], "caution": "Some of these results are doubtful; see the notes after them.", "structure": {"cell": {"a": 4.943, "b": 4.23, "c": 8.525, "beta": 95.45}, "sites": [["Ce", "2e", 0.1982, 0.25, 0.4612], ["Ce", "2e", 0.7402, 0.25, 0.8961], ["Co", "2e", 0.113, 0.25, 0.8111], ["Ge", "2e", 0.6801, 0.25, 0.2518]], "relaxed_in": "r²SCAN", "starting_structure": "a calculated one from the Alexandria database"}, "values": {"sites": {"Ce1": {"Vzz_1e21_V_per_m2": null}, "Ce2": {"Vzz_1e21_V_per_m2": null}, "Co": {"Vzz_1e21_V_per_m2": 15.2, "asymmetry": 0.31, "Vzz_axis": "towards a neighbouring Ce", "isotope": "59Co", "quadrupole_coupling_size_MHz": 155, "highest_NQR_line_MHz": 32.8}, "Ge": {"Vzz_1e21_V_per_m2": 2.71, "asymmetry": 0.01, "isotope": "73Ge", "quadrupole_coupling_size_MHz": 12.8, "highest_NQR_line_MHz": 2.14}}}, "ground_state": {"method": "r²SCAN", "program": "dft", "energy_above_hull_meV_per_atom": 40, "magnetic_order": "ferromagnetic", "kind_of_order_is_decided_in_this_method": false}, "notes_on_the_results": {"notes": ["In 10²¹ V/m², Vzz comes out as −17.8 (asymmetry 0.04) at Ce1 and +23.9 (asymmetry 0.01) at Ce2. That isn't given as a value, since the f shell may be partly filled, and this calculation can't be relied on for which of its orbitals are filled.", "By Löwdin's projections, Co's d orbitals hold 7.92 electrons, and dxy + dx²−y² − (dxz + dyz)/2 − dz² is +0.20, with z along the axis of Vzz. These counts move charge from anions to cations, so they compare only between sites with like neighbours, and to about 0.03 electron. A positive imbalance makes Vzz more positive, but uneven p orbitals, which aren't counted, often outweigh it.", "At Ge, a coarser mesh of k-points may change the gradient by up to a quarter, or by 0.04 × 10²¹ V/m² where it is small.", "The remaining notes are on the crystal's structure and ground state.", "The crystal lies 40 meV per atom above another structure of this formula, one from our own calculations in space group Pmmn.", "The magnetic order is undecided, since the lowest states are too close to rank with confidence."]}, "run_times": {"this_property": ["r²SCAN single point with electric field gradients, 2 runs (8 atoms, spin-polarised): 4.2 min (1,100 k-points) and 12 min (2,184 k-points) on 16 vCPUs (Intel Xeon).", "r²SCAN single point (8 atoms, 480 k-points, spin-polarised): 2.8 min on 16 vCPUs (Intel Xeon).", "Together these used 5.0 vCPU-hours."]}}